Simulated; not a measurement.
{"step": "(EtCp)* → cyclo[C(CHCH3)CHCHCHCH]* + H*", "abbreviations": {"EtCp": "ethylcyclopentadienyl, C7H9"}, "face": "Ru(10-11)", "about": "Part of a network of reactions for the thermal atomic layer deposition of Ru on itself. The slab was cut from the crystal at rev-vdW-DF2's lattice (a = 2.711, c = 4.276 Å), and is 6.5 Å thick, with its lowest 50% of atoms held. In rev-vdW-DF2 its surface energy is 10% above that of the lowest face that was tried, (0001). In rev-vdW-DF2's tests of this slab with Cl, CO and an adatom, a finer k-mesh than the energies' moved an energy of adsorption by up to 0.02 eV (1.0%), a wider cell (where the site was the same) by 0.008 eV (0.4%), and more held layers by 0.09 eV (4.8%), where the percentages are of those energies' mean size.", "method": "Plane-wave PAW DFT in our DFT code. rev-vdW-DF2 made the structures and vibrations, from starts that learned potentials proposed, and r²SCAN+rVV10, optB88-vdW and RPBE are single points on those structures. optB88-vdW is close kin to rev-vdW-DF2, so their agreement shows little, and RPBE has no dispersion, so it binds large fragments too weakly. A star marks what is adsorbed. Each fragment is alone in its cell on a clean face, where a film that grows is crowded and rough. Energies are electronic, with no zero-point energy unless they say so. The slab is Ru56, with its lowest 28 atoms held, in a cell of 0.93 nm² by 25 Å, with a dipole correction. Its k-mesh is 2×2 shifted for structures and 3×3 for energies, which are extrapolated from a Gaussian smearing of 0.2 eV. Each energy had a search for lower electronic states. rev-vdW-DF2's also tested for a magnet, and the other methods have spin only where it found one. Wavenumbers are with the slab held still, so by the reduced mass the stretch of a bond to one of its atoms is too low, by up to about half where that atom is much the lighter. Reactants and products are each at their lowest found, and apart, from runs that aren't among those timed here. Atoms count as bonded within 1.22 times the sum of their covalent radii plus 0.1 Å, and hollows of different stacking aren't told apart.", "search": "The learned potential PET-MAD began 18 scans and 40 guesses with the bonds half made, and refined the lowest, which it also tried at 24 other places. Another learned potential climbed from 32 copies of the lowest tops. DFT tried 2 of the lowest paths, and a lower one may exist. Moves between sites and conformers are taken to be faster than the step. One calculator jumped between all these structures, which is the likely cause of any warning on its trajectory's energy.", "known_errors": ["Against 15 barriers of small molecules on Ru, Rh, Ir and NiAl, derived from measurements (three are those of functionals that match molecular beams, one of them RPBE), the mean absolute error was 0.41 eV (46% of the mean size) in rev-vdW-DF2, 0.50 (55%) in r²SCAN+rVV10, 0.35 (39%) in optB88-vdW and 0.16 (18%) in RPBE. On average rev-vdW-DF2 put the 7 from the gas 0.56 eV (77%) too low, the 5 splittings on the surface 0.29 eV (31%) too low and the 3 recombinations 0.28 eV (22%) too high. In rev-vdW-DF2, 29 differences between them of over 0.2 eV (0.87 on average) were 58% off, and 86% had the right sign. So rev-vdW-DF2 missed our pass mark (0.2 eV and 25%, with differences under 50% off and 85% right in sign). RPBE met it. Trends between faces are barely tested. No measured case had a halogen, a precursor or a large ligand, or was on Mo or a silicide.", "A random 162 steps were searched again on PET-MAD alone, about three times as hard and from another seed. In rev-vdW-DF2 its top was over 0.1 eV lower (about 14% of a typical barrier) in 24, and that much higher in 11. Only 10 of the lower ones were converged saddles that lead to the products, and those were at most 0.5 eV lower.", "As a test of the program alone, VASP made r²SCAN+rVV10 single points on the same structures for 1099 steps of smaller fragments without spin. Its barriers differed from our DFT code's by a mean 0.004 eV (0.6% of their mean size), and by at most 0.03."], "outcome": "The top is a saddle that was converged on DFT's forces, with a negative curvature along its mode. DFT relaxations from its two sides gave the structures before and after it. Those could stop at 0.05 eV/Å, so either may be a shelf and no true minimum.", "top_above_the_reactants_eV": {"rev-vdW-DF2": 0.0, "r²SCAN+rVV10": -0.03, "optB88-vdW": 0.07, "RPBE": 0.06, "range": "0.10 eV, of values near zero (0.10 eV without RPBE)"}, "reaction_energy_eV": {"rev-vdW-DF2": -0.62, "r²SCAN+rVV10": -0.72, "optB88-vdW": -0.56, "RPBE": -0.52, "range": "0.20 eV, 33% of their mean size (0.16 eV without RPBE)", "signs": "agree"}, "rates": {"about": "By transition-state theory, at kT/h over the highest in free energy of the top and the two sides, with no tunnelling, diffusion or count of equivalent paths. Where two fragments meet, a constant is per site, and is to be multiplied by both coverages. The adsorbate's atoms vibrate harmonically on a rigid slab, with imaginary modes and those under 50 cm⁻¹ raised to that, which understates the entropy of what is loosely bound.", "°C": [200, 300, 400], "forward": {"rev-vdW-DF2_zero_point_change_to_the_top_eV": -0.11, "rev-vdW-DF2_prefactor_over_the_top_at_300_°C_per_s": "5.9e+12", "log10_rate_constant_per_s": {"rev-vdW-DF2": [13.0, 13.1, 13.1], "r²SCAN+rVV10": [13.0, 13.1, 13.1], "optB88-vdW": [13.0, 13.1, 13.1], "RPBE": [13.0, 13.1, 13.1], "range": [0.0, 0.0, 0.0], "range_without_RPBE": [0.0, 0.0, 0.0]}}, "backward": {"rev-vdW-DF2_zero_point_change_to_the_top_eV": 0.01, "rev-vdW-DF2_prefactor_over_the_top_at_300_°C_per_s": "8.2e+12", "log10_rate_constant_per_s": {"rev-vdW-DF2": [5.3, 6.8, 7.8], "r²SCAN+rVV10": [4.3, 5.9, 7.0], "optB88-vdW": [6.0, 7.3, 8.2], "RPBE": [6.4, 7.6, 8.5], "range": [2.1, 1.7, 1.5], "range_without_RPBE": [1.7, 1.4, 1.2]}}}, "in_rev-vdW-DF2": {"apart": {"(EtCp)*": "C to 1 Ru (×3); C to 2 Ru (×2)", "cyclo[C(CHCH3)CHCHCHCH]*": "C to 1 Ru (×4); C to 2 Ru (×2)", "H*": "H to 3 Ru"}, "along_the_path": {"before": {"eV_against_the_top_on_the_structures_mesh": -0.04, "parting_C5–H7_Å": 1.22, "bonded": "C to 1 Ru (×4); H to 1 Ru; C to 2 Ru (×2)"}, "top": {"eV_against_the_top_on_the_structures_mesh": 0.0, "parting_C5–H7_Å": 1.44, "bonded": "C to 1 Ru (×4); H to 1 Ru; C to 2 Ru (×2)"}, "after": {"eV_against_the_top_on_the_structures_mesh": -0.45, "parting_C5–H7_Å": 2.73, "bonded": "C to 1 Ru (×4); H to 2 Ru; C to 2 Ru (×2)"}}, "at_the_top": {"bonds_to_the_slab_Å": {"C5–Ru(s)": [2.31], "H7–Ru(s)": [1.72], "C8–Ru(s)": [2.22], "C9–Ru(s)": [2.15], "C11–Ru(s)": [2.3, 2.34], "C13–Ru(s)": [2.32, 2.33], "C15–Ru(s)": [2.15]}, "own_bonds_Å": {"C1–C5": 1.52, "C5–C8": 1.45, "C8–C9": 1.48, "C9–C11": 1.47, "C11–C13": 1.49, "C8–C15": 1.48, "C13–C15": 1.47}, "bader_charge_e": -0.56, "bader_charges_e": {"C1": 0.04, "C5": -0.05, "C8": -0.1, "C9": -0.13, "C11": -0.19, "C13": -0.19, "C15": -0.13}, "work_function_eV": {"clean": 5.2, "with_it": 3.96}, "d_band_centre_of_the_bonded_atoms_when_clean_eV": -1.38, "largest_move_of_a_slab_atom_Å": 0.18, "wavenumbers_cm-1": "672i 76 118 167 187 217 248 298 338 393 416 449 523 590 615 654 715 750 754 800 869 887 901 942 956 994 1018 1042 1102 1156 1174 1216 1237 1247 1317 1358 1389 1422 1432 1720 2793 2813 2910 2970 2992 3012 3050 3069", "structure_Å": "C1 0.00 0.00 3.20; H2 -0.24 0.93 2.66; H3 1.09 -0.04 3.30; H4 -0.45 0.06 4.20; C5 -0.53 -1.22 2.46; H6 -0.21 -2.17 2.91; H7 0.47 -1.30 1.43; C8 -1.91 -1.23 2.02; C9 -2.74 -2.44 1.88; H10 -2.49 -3.37 2.40; C11 -4.13 -2.02 1.65; H12 -4.95 -2.59 2.14; C13 -4.15 -0.53 1.64; H14 -5.00 0.01 2.14; C15 -2.79 -0.06 1.88; H16 -2.59 0.88 2.39; Ru(s) -0.70 -1.26 0.15; Ru(s) -2.98 -2.66 -0.24; Ru(s) -5.69 -2.65 0.02; Ru(s) -2.99 0.13 -0.25; Ru(s) -5.69 0.11 0.02"}}, "run_times": ["a search for a fragment's poses with the learned potential PET-MAD (72 atoms): 468 s on 16 vCPUs (Intel Xeon).", "a search for a step's saddles with the learned potential PET-MAD (72 atoms): 741 s on 16 vCPUs (Intel Xeon).", "rev-vdW-DF2 search for a saddle and its ends in our DFT code, with the learned potential PET-MAD choosing the steps (72 atoms): 752 s on 16 vCPUs (AMD EPYC).", "rev-vdW-DF2 relaxation of a slab in our DFT code (56 atoms): 27 s on 16 vCPUs (AMD EPYC).", "rev-vdW-DF2 single point on a slab in our DFT code, with a search for lower electronic states, 3 runs (56 to 72 atoms): 19 to 386 s each on 16 vCPUs (AMD EPYC).", "r²SCAN+rVV10 single point on a slab in our DFT code, with a search for lower electronic states, 2 runs (56 to 72 atoms): 107 to 134 s each on 16 vCPUs (AMD EPYC).", "optB88-vdW single point on a slab in our DFT code, with a search for lower electronic states, 2 runs (56 to 72 atoms): 60 to 68 s each on 16 vCPUs (Intel Xeon).", "RPBE single point on a slab in our DFT code, with a search for lower electronic states, 2 runs (56 to 72 atoms): 29 to 34 s each on 16 vCPUs (AMD EPYC).", "searches for saddles and their ends with a learned potential, and not DFT (72 atoms): 24 s on one shared H100.", "rev-vdW-DF2 force constants of an adsorbate by finite differences in our DFT code, 3 runs (72 atoms): 476 to 544 s each on 16 vCPUs (AMD EPYC, Intel Xeon)."]}